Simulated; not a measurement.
{"formula": "Na2Cu2Si4O11·2H2O", "space_group": "P-1", "property": "infrared spectrum", "method": {"name": "r²SCAN, from the harmonic vibrations at Γ and the Born charges, with those charges from Berry phases, and with the electronic permittivity in HSE06", "program": "dft", "known_error": "In our tests of r²SCAN on 200 measured infrared and Raman lines of 41 crystals, half of the frequencies were within 1.6% and nine in ten within 7%, soft ones worst, but no intensity was compared with a measurement; none of those tests was on a magnet."}, "notes": ["In our tests HSE06's electronic permittivity was 5% below the measured one in MnO, and 7 to 25% below PBEsol+U's in four oxides.", "By symmetry, the optical modes are 36Ag, seen in Raman spectra alone; and 36Au, seen in infrared spectra alone.", "Only a few kinds of bond are examined in naming a mode's motion, so it may also stretch others.", "The lines are at their harmonic, transverse frequencies, and a negative one is imaginary. Stability away from Γ wasn't calculated. Intensities are areas, averaged over directions and for a mole of the formula as it's written. A relative one has the largest as 100, and is null where symmetry forbids the line. Only the main shares of the kinetic energy are given.", "Harmonic stretches of bonds to H lie several per cent above the real ones.", "The remaining notes are on the crystal's structure and ground state.", "r²SCAN can choose the wrong magnetic order, or give one to a crystal that really has none."], "caution": "Some of these results are doubtful; see the notes after them.", "structure": {"cell": {"a": 5.213, "b": 6.387, "c": 8.583, "alpha": 101.34, "beta": 94.08, "gamma": 102.82}, "sites": [["Na", "2i", 0.1418, 0.6375, 0.2992], ["Cu", "2i", 0.2976, 0.1145, 0.5707], ["H", "2i", 0.3422, 0.7511, 0.0031], ["H", "2i", 0.4139, 0.2878, 0.9074], ["Si", "2i", 0.0342, 0.1185, 0.1877], ["Si", "2i", 0.3846, 0.6625, 0.6678], ["O", "1a", 0, 0, 0], ["O", "2i", 0.01, 0.0487, 0.6962], ["O", "2i", 0.1813, 0.7274, 0.8006], ["O", "2i", 0.2643, 0.4103, 0.5864], ["O", "2i", 0.325, 0.2923, 0.2273], ["O", "2i", 0.3918, 0.8285, 0.5456], ["O", "2i", 0.4134, 0.7376, 0.1077]], "relaxed_in": "r²SCAN", "starting_structure": "a measured one from the Crystallography Open Database"}, "values": {"infrared_active_lines": 36, "strongest_line_cm-1": null, "as_calculated_for_the_unstable_structure": {"strongest_line_cm-1": 1028, "its_intensity_km_per_mol": 2788, "total_intensity_km_per_mol": 16799, "highest_polar_longitudinal_frequency_cm-1": 3820, "lines": [{"frequency_cm-1": -86, "symmetry": "Au", "relative_intensity": 23, "raman_active": false, "kinetic_energy": "H 50%, O 40%"}, {"frequency_cm-1": 78, "symmetry": "Au", "relative_intensity": 2, "raman_active": false, "kinetic_energy": "O 77%"}, {"frequency_cm-1": 83, "symmetry": "Ag", "relative_intensity": null, "raman_active": true, "kinetic_energy": "O 81%", "motion": "shifts H₂O groups"}, {"frequency_cm-1": 94, "symmetry": "Ag", "relative_intensity": null, "raman_active": true, "kinetic_energy": "O 57%, Si 24%"}, {"frequency_cm-1": 103, "symmetry": "Au", "relative_intensity": 0, "raman_active": false, "kinetic_energy": "O 82%", "motion": "shifts H₂O groups"}, {"frequency_cm-1": 114, "symmetry": "Au", "relative_intensity": 3, "raman_active": false, "kinetic_energy": "O 57%, Na 28%"}, {"frequency_cm-1": 124, "symmetry": "Ag", "relative_intensity": null, "raman_active": true, "kinetic_energy": "O 50%, Cu 32%"}, {"frequency_cm-1": 133, "symmetry": "Ag", "relative_intensity": null, "raman_active": true, "kinetic_energy": "Na 49%, O 26%, Cu 20%"}, {"frequency_cm-1": 141, "symmetry": "Ag", "relative_intensity": null, "raman_active": true, "kinetic_energy": "O 49%, Na 30%"}, {"frequency_cm-1": 141, "symmetry": "Au", "relative_intensity": 1, "raman_active": false, "kinetic_energy": "O 45%, Cu 45%"}, {"frequency_cm-1": 150, "symmetry": "Ag", "relative_intensity": null, "raman_active": true, "kinetic_energy": "O 39%, Cu 28%, Na 26%"}, {"frequency_cm-1": 153, "symmetry": "Au", "relative_intensity": 0, "raman_active": false, "kinetic_energy": "O 67%, Na 17%"}, {"frequency_cm-1": 170, "symmetry": "Ag", "relative_intensity": null, "raman_active": true, "kinetic_energy": "O 58%, Cu 19%"}, {"frequency_cm-1": 180, "symmetry": "Au", "relative_intensity": 3, "raman_active": false, "kinetic_energy": "O 37%, H 22%, Na 22%"}, {"frequency_cm-1": 189, "symmetry": "Ag", "relative_intensity": null, "raman_active": true, "kinetic_energy": "O 38%, Cu 33%, Na 24%"}, {"frequency_cm-1": 198, "symmetry": "Au", "relative_intensity": 5, "raman_active": false, "kinetic_energy": "O 44%, Na 43%"}, {"frequency_cm-1": 203, "symmetry": "Ag", "relative_intensity": null, "raman_active": true, "kinetic_energy": "O 58%, Si 19%"}, {"frequency_cm-1": 207, "symmetry": "Au", "relative_intensity": 0, "raman_active": false, "kinetic_energy": "O 43%, Na 25%, Cu 19%"}, {"frequency_cm-1": 215, "symmetry": "Au", "relative_intensity": 2, "raman_active": false, "kinetic_energy": "Na 61%, O 25%"}, {"frequency_cm-1": 215, "symmetry": "Ag", "relative_intensity": null, "raman_active": true, "kinetic_energy": "O 37%, Na 28%, Cu 23%"}, {"frequency_cm-1": 238, "symmetry": "Ag", "relative_intensity": null, "raman_active": true, "kinetic_energy": "O 52%, Na 23%"}, {"frequency_cm-1": 242, "symmetry": "Ag", "relative_intensity": null, "raman_active": true, "kinetic_energy": "O 44%, Na 42%"}, {"frequency_cm-1": 250, "symmetry": "Au", "relative_intensity": 5, "raman_active": false, "kinetic_energy": "O 50%, Cu 22%, Na 17%"}, {"frequency_cm-1": 256, "symmetry": "Ag", "relative_intensity": null, "raman_active": true, "kinetic_energy": "O 60%, Cu 23%"}, {"frequency_cm-1": 259, "symmetry": "Au", "relative_intensity": 2, "raman_active": false, "kinetic_energy": "O 53%, Na 34%"}, {"frequency_cm-1": 282, "symmetry": "Au", "relative_intensity": 8, "raman_active": false, "kinetic_energy": "O 78%"}, {"frequency_cm-1": 292, "symmetry": "Ag", "relative_intensity": null, "raman_active": true, "kinetic_energy": "O 58%, Na 24%"}, {"frequency_cm-1": 297, "symmetry": "Au", "relative_intensity": 3, "raman_active": false, "kinetic_energy": "O 79%"}, {"frequency_cm-1": 314, "symmetry": "Ag", "relative_intensity": null, "raman_active": true, "kinetic_energy": "O 61%, Cu 20%"}, {"frequency_cm-1": 328, "symmetry": "Au", "relative_intensity": 3, "raman_active": false, "kinetic_energy": "O 78%"}, {"frequency_cm-1": 343, "symmetry": "Au", "relative_intensity": 3, "raman_active": false, "kinetic_energy": "O 69%, Si 22%"}, {"frequency_cm-1": 353, "symmetry": "Ag", "relative_intensity": null, "raman_active": true, "kinetic_energy": "O 90%"}, {"frequency_cm-1": 358, "symmetry": "Ag", "relative_intensity": null, "raman_active": true, "kinetic_energy": "O 59%, H 21%"}, {"frequency_cm-1": 366, "symmetry": "Au", "relative_intensity": 5, "raman_active": false, "kinetic_energy": "O 61%, Si 18%"}, {"frequency_cm-1": 370, "symmetry": "Ag", "relative_intensity": null, "raman_active": true, "kinetic_energy": "H 50%, O 37%"}, {"frequency_cm-1": 383, "symmetry": "Ag", "relative_intensity": null, "raman_active": true, "kinetic_energy": "O 86%"}, {"frequency_cm-1": 393, "symmetry": "Au", "relative_intensity": 10, "raman_active": false, "kinetic_energy": "O 71%, Cu 15%"}, {"frequency_cm-1": 416, "symmetry": "Ag", "relative_intensity": null, "raman_active": true, "kinetic_energy": "H 52%, O 25%, Si 19%"}, {"frequency_cm-1": 430, "symmetry": "Au", "relative_intensity": 3, "raman_active": false, "kinetic_energy": "O 44%, H 44%"}, {"frequency_cm-1": 436, "symmetry": "Au", "relative_intensity": 11, "raman_active": false, "kinetic_energy": "O 52%, H 25%, Si 22%"}, {"frequency_cm-1": 447, "symmetry": "Au", "relative_intensity": 14, "raman_active": false, "kinetic_energy": "O 55%, Si 38%"}, {"frequency_cm-1": 451, "symmetry": "Ag", "relative_intensity": null, "raman_active": true, "kinetic_energy": "H 46%, O 34%, Si 18%"}, {"frequency_cm-1": 484, "symmetry": "Au", "relative_intensity": 35, "raman_active": false, "kinetic_energy": "O 62%, Si 18%"}, {"frequency_cm-1": 491, "symmetry": "Ag", "relative_intensity": null, "raman_active": true, "kinetic_energy": "O 66%, Si 24%"}, {"frequency_cm-1": 507, "symmetry": "Au", "relative_intensity": 15, "raman_active": false, "kinetic_energy": "O 65%, Si 25%"}, {"frequency_cm-1": 520, "symmetry": "Ag", "relative_intensity": null, "raman_active": true, "kinetic_energy": "O 65%, Si 27%"}, {"frequency_cm-1": 536, "symmetry": "Ag", "relative_intensity": null, "raman_active": true, "kinetic_energy": "O 86%"}, {"frequency_cm-1": 553, "symmetry": "Au", "relative_intensity": 4, "raman_active": false, "kinetic_energy": "O 86%"}, {"frequency_cm-1": 559, "symmetry": "Au", "relative_intensity": 7, "raman_active": false, "kinetic_energy": "H 78%, O 16%", "motion": "turns H₂O groups"}, {"frequency_cm-1": 613, "symmetry": "Ag", "relative_intensity": null, "raman_active": true, "kinetic_energy": "H 71%, Si 21%", "motion": "turns H₂O groups"}, {"frequency_cm-1": 641, "symmetry": "Ag", "relative_intensity": null, "raman_active": true, "kinetic_energy": "O 65%, Si 34%"}, {"frequency_cm-1": 664, "symmetry": "Au", "relative_intensity": 8, "raman_active": false, "kinetic_energy": "O 63%, Si 30%"}, {"frequency_cm-1": 717, "symmetry": "Ag", "relative_intensity": null, "raman_active": true, "kinetic_energy": "Si 56%, O 23%, H 21%"}, {"frequency_cm-1": 734, "symmetry": "Au", "relative_intensity": 2, "raman_active": false, "kinetic_energy": "Si 83%, O 16%", "motion": "stretches Si–O"}, {"frequency_cm-1": 738, "symmetry": "Ag", "relative_intensity": null, "raman_active": true, "kinetic_energy": "Si 83%, O 16%", "motion": "stretches Si–O"}, {"frequency_cm-1": 889, "symmetry": "Au", "relative_intensity": 27, "raman_active": false, "kinetic_energy": "O 70%, Si 30%", "motion": "stretches Si–O"}, {"frequency_cm-1": 926, "symmetry": "Ag", "relative_intensity": null, "raman_active": true, "kinetic_energy": "O 73%, Si 26%", "motion": "stretches Si–O"}, {"frequency_cm-1": 946, "symmetry": "Au", "relative_intensity": 84, "raman_active": false, "kinetic_energy": "O 78%, Si 22%", "motion": "stretches Si–O"}, {"frequency_cm-1": 952, "symmetry": "Ag", "relative_intensity": null, "raman_active": true, "kinetic_energy": "O 75%, Si 24%", "motion": "stretches Si–O"}, {"frequency_cm-1": 980, "symmetry": "Au", "relative_intensity": 82, "raman_active": false, "kinetic_energy": "O 70%, Si 30%", "motion": "stretches Si–O"}, {"frequency_cm-1": 1010, "symmetry": "Ag", "relative_intensity": null, "raman_active": true, "kinetic_energy": "O 62%, Si 38%", "motion": "stretches Si–O"}, {"frequency_cm-1": 1028, "symmetry": "Au", "relative_intensity": 100, "raman_active": false, "kinetic_energy": "O 73%, Si 27%", "motion": "stretches Si–O"}, {"frequency_cm-1": 1053, "symmetry": "Au", "relative_intensity": 8, "raman_active": false, "kinetic_energy": "O 69%, Si 31%", "motion": "stretches Si–O"}, {"frequency_cm-1": 1053, "symmetry": "Ag", "relative_intensity": null, "raman_active": true, "kinetic_energy": "O 73%, Si 27%", "motion": "stretches Si–O"}, {"frequency_cm-1": 1087, "symmetry": "Ag", "relative_intensity": null, "raman_active": true, "kinetic_energy": "O 71%, Si 28%", "motion": "stretches Si–O"}, {"frequency_cm-1": 1154, "symmetry": "Au", "relative_intensity": 22, "raman_active": false, "kinetic_energy": "O 83%, Si 17%", "motion": "stretches Si–O"}, {"frequency_cm-1": 1646, "symmetry": "Ag", "relative_intensity": null, "raman_active": true, "kinetic_energy": "H 93%", "motion": "bends H₂O groups"}, {"frequency_cm-1": 1652, "symmetry": "Au", "relative_intensity": 16, "raman_active": false, "kinetic_energy": "H 93%", "motion": "bends H₂O groups"}, {"frequency_cm-1": 3555, "symmetry": "Ag", "relative_intensity": null, "raman_active": true, "kinetic_energy": "H 95%", "motion": "stretches O–H"}, {"frequency_cm-1": 3561, "symmetry": "Au", "relative_intensity": 74, "raman_active": false, "kinetic_energy": "H 95%", "motion": "stretches O–H"}, {"frequency_cm-1": 3815, "symmetry": "Ag", "relative_intensity": null, "raman_active": true, "kinetic_energy": "H 94%", "motion": "stretches O–H"}, {"frequency_cm-1": 3817, "symmetry": "Au", "relative_intensity": 10, "raman_active": false, "kinetic_energy": "H 94%", "motion": "stretches O–H"}]}}, "ground_state": {"method": "r²SCAN", "program": "dft", "energy_above_hull_meV_per_atom": 18, "magnetic_order": "antiferromagnetic"}, "notes_on_the_results": {"notes": ["The second strongest line, at 946 cm⁻¹, is 84% as strong as the strongest, so a small error could make them change places. No line or strength counts as a value, since the structure is unstable.", "The Born charges, as means over directions and each element's atoms, are 1.08 for Na, 1.82 for Cu, 0.49 for H, 3.37 for Si and −1.64 for O. A line's dipole needn't follow from the mean Born charges, since their principal values run from 1.20 to 2.25 for Cu, from 0.24 to 1.03 for H and from −3.70 to −0.71 for O.", "An imaginary frequency means that in r²SCAN the crystal would distort along that vibration. Moving the atoms along the vibration at 86i cm⁻¹ would lower the space group to P1.", "The remaining notes are on the crystal's structure and ground state.", "Without a U, the gap in r²SCAN of a compound with moments on an open d shell can be several times too narrow."]}, "run_times": {"this_property": ["r²SCAN finite-difference Γ-point phonons with their ground state (50 atoms, 30 k-points, spin-polarised): 38 min on 16 vCPUs (AMD EPYC).", "r²SCAN single point with Berry-phase polarisation, 76 runs (50 atoms, 72 k-points, spin-polarised): 43 s to 4.3 min each on 16 vCPUs, summing to 2.2 h.", "HSE06 single point (50 atoms, 12 k-points, spin-polarised): 3.0 min on 16 vCPUs (Intel Xeon).", "HSE06 DFPT permittivity and Born charges with their ground state (50 atoms, 12 k-points, further k-points of its own for the field's response, spin-polarised): 19 min on 32 vCPUs (Intel Xeon).", "Together these used 57 vCPU-hours."]}}